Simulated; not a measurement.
{"formula": "LiPdGaO4", "space_group": "Imma", "property": "refractive index and optical absorption", "method": {"name": "r²SCAN by independent particles, moved to HSE06's gap, without excitons, local fields, phonons or spin–orbit coupling", "program": "dft", "known_error": "In our tests on 54 crystals with direct gaps over 1.2 eV, it missed the refractive index measured below the gap by 3% on average, while Abbe numbers were about a quarter too high, and absorption near the edge was often only half the measured."}, "notes": ["If this gap lies between the filled and the empty d levels of Pd, excitations within that shell can absorb light far below it.", "The onsets share the error of HSE06's gap. We have no test on such crystals, and in our tests on nine compounds of Pd, Pt or Ir without moments, none an oxide, fluoride or chloride, HSE06 missed the measured gap by 0.3 eV on average, either way.", "Coordinates of k are in the reciprocal axes of the conventional cell.", "The remaining notes are on the crystal's structure and ground state.", "In our tests on compounds of Rh, Ir, Pd, Pt or Au with oxygen or a halogen, the gap in r²SCAN was typically 30 to 50% narrower than HSE06's, which may itself be too wide."], "structure": {"cell": {"a": 5.843, "b": 5.982, "c": 8.436}, "sites": [["Li", "4e", 0, 0.25, 0.6392], ["Pd", "4a", 0, 0, 0], ["Ga", "4c", 0.25, 0.25, 0.25], ["O", "8h", 0, 0.0272, 0.2376], ["O", "8i", 0.2284, 0.25, 0.0118]], "relaxed_in": "r²SCAN", "starting_structure": "a guess, made by putting other elements into another crystal's structure, and relaxing or resizing it with learned potentials"}, "values": {"refractive_index_at_long_wavelengths": 2.25, "electronic_permittivity": 5.07, "refractive_index_at_589_nm": 2.36, "refractive_index_at_589_nm_by_polarisation": {"along a": 2.25, "along b": 2.45, "along c": 2.36}, "birefringence_at_long_wavelengths": 0.174, "birefringence_at_589_nm": 0.197, "abbe_number": 16, "onset_of_direct_absorption_at_1_per_μm_eV": 3.67, "onset_above_band_gap_eV": 0.85, "onset_of_direct_absorption_at_10_per_μm_eV": 3.95, "direct_absorption_at_589_nm_per_μm": 0, "efficiency_of_an_ideal_solar_cell_0.5_μm_thick_by_direct_absorption_percent": 0.5}, "ground_state": {"method": "r²SCAN", "program": "dft", "energy_above_hull_meV_per_atom": 0, "magnetic_order": "none"}, "notes_on_the_results": {"notes": ["Every transition is moved up by 1.40 eV, which makes the least direct gap 3.41 eV, as in HSE06. The band gap in HSE06 is 2.82 eV, and without phonons nothing is absorbed between the two.", "The transition across r²SCAN's least direct gap, at the zone-boundary point k = (0, 0, 1), is forbidden or nearly so: its Kane energy 2|p|²/m is under 0.01 eV. The first transition at that point whose mean Kane energy is 1 eV or more lies 1.33 eV higher.", "The polarisations' onsets lie close together: their spread, from where one reaches 1 per μm to where all do, is 0.05 eV.", "Up to 10 eV, the mean ε₂, smoothed by 0.1 eV, has peaks of 10 at 5.3 eV, 9.1 at 6.0 eV and 2.1 at 8.9 eV.", "Sunlight (AM1.5G) offers 2.9 mA/cm² above the band gap of 2.82 eV, of which a film 500 nm thick on a mirror, with no reflection at its front, absorbs 0.2 by direct transitions. With only the radiative loss of a perfect absorber with that gap, a film's efficiency would be 0.5%. With so indirect a gap a real film also absorbs with a phonon's help, as silicon does, and could be far more efficient."]}, "run_times": {"this_property": ["HSE06 single point with band energies (14 atoms, 4×4×4 k-mesh, bands at 1 k-point): 19 s on 16 vCPUs (Intel Xeon).", "r²SCAN single point with independent-particle optics (14 atoms, 5×5×5 k-mesh, 104 bands, k·p interpolation between the k-points): 1.9 min on 4 vCPUs (Intel Xeon).", "r²SCAN single point with independent-particle optics (14 atoms, 5×5×5 k-mesh, 1 k-point for the optics, 30 empty bands): 23 s on 4 vCPUs (Intel Xeon).", "Together these used 14 vCPU-minutes."]}}